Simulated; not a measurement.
{"what": "The passage of one Y atom through monolayer 1T-PtSe₂ with one Se vacancy in the upper face.", "series": ["Metals through monolayer 1T-PtSe₂ with one Se vacancy in the upper face (the metal changes)", "Y through openings in monolayer 1T-PtSe₂ (the opening changes)", "Y through sheets with one chalcogen vacancy in the upper face (the sheet changes)"], "method": "Plane-wave PAW DFT in our DFT code, with a smooth cutoff about 570 eV, Gaussian smearing of 0.01 eV, a dipole correction and a search for lower electronic states at each minimum and top. Structures, and every value that names no other method, are from r²SCAN+rVV10 on Γ alone, at its own lattice constant. The values of HSE06+rVV10, rev-vdW-DF2, RPBE are single points at those structures, and not their own minima or saddles. HSE06's rVV10 has our DFT code's own fitted damping. RPBE has no dispersion. Each value under energies includes the change that r²SCAN+rVV10 gave on a Γ-centred 3×3 k-mesh. The periodic cell is neutral, with one guest, and the sheet free-standing, with no substrate, metal film or field. Energies are static, with no zero-point or thermal terms, and with collinear spin and no spin–orbit coupling.", "search": "The learned potential PET-MAD-S 1.6 proposed the structures: it dropped the atom on up to ten spots of each face (or of one, where they're alike) and put it at 16 random places in the sheet, all within 2.7 Å of the defect's middle, and relaxed 14 ways through, of which 1 had its minima relaxed in DFT. The minima and tops given here were then relaxed in r²SCAN+rVV10, with every atom free and the cell fixed, the tops by a climbing elastic band. The atom was also dropped into the widest channel in r²SCAN+rVV10 itself. The path is the lowest over all those hops, which may be joined through copies by symmetry. Hops that looked far lower than the highest weren't climbed. No path was tried on which the atom stays behind in place of one of the sheet's, so a lower route may exist.", "lab_check": "The barriers are unchecked, as we found no measured one for a metal's passage through a known opening. Against related measurements, mostly on supported sheets or bulk crystals, r²SCAN+rVV10 missed two of our marks. Taking a top under the free atom's energy plus 0.3 eV as passable, it gave 4 of 5 reported outcomes (3 of them inferred with DFT's help), but not the only one that was blocked, Au at bilayer silica. For K on graphene it gave a binding 46% (0.46 eV) stronger, and a height just over 7% lower, than those on graphite, against marks of 25% and 7%. It met our marks on 6 bond lengths in graphene's holes (1.2% off on average; 4 are EXAFS fits of N-doped carbon powders) and on adatoms' sites and magnetism (5 of 6 right, but not Co's site).", "known_errors": "The search can miss a lower path or minimum. A second one, with other random starts and twice the effort, moved 5 of 58 random cases' barriers by over 0.1 eV: one down by 0.4 eV (53%), and four up by 8 to 14%. Another learned potential led DFT to a barrier over 0.1 eV lower in 2 of 27 (by 4 to 5%), and to such a deeper minimum in 1 of 28 (by 7% of its binding). Cells about twice as large moved 10 barriers by 0.05 eV on average (1.5% of their mean, but 45% of the smallest), and their binding energies by up to 7%, though the cases that depend most on the k-mesh weren't among them. In 4 cases VASP, on the same structures, differed by up to 0.02 eV in the barrier (at most 8%) and up to 0.13 eV in the binding energy (29% of that one).", "definitions": "A minimum counts if the guest has pulled none of the sheet's atoms from its place and lies within 3.5 Å of the defect's axis, or else only where no other was found. A landing is the lowest such one that an atom dropped from that side relaxed into, which can lie within the sheet, or at which the proposed paths stopped at over 1.8 Å from the middle on that side, if the way from there has the same top. A barrier is the path's top over that landing, so it leaves out the energy to get away again afterwards. The binding energy is the free atom's and the empty sheet's, less that of the deepest minimum that counts, which needn't lie on the path. A height is over the sheet's middle plane, as that lies about the atom. The solid metal is hcp Y.", "empty_sheet": {"cell": "Pt16Se31", "unstrained_lattice_constant_A": 3.684, "faces_are_alike": false, "widest_straight_channel_radius_to_the_nuclei_A": 2.09, "cell_moment_muB": {"r²SCAN+rVV10": 0.0, "HSE06+rVV10": 0.0, "rev-vdW-DF2": 0.0, "RPBE": 0.0}, "highest_filled_and_lowest_empty_level_from_the_upper_vacuum_eV": {"r²SCAN+rVV10": [-5.75, -4.65], "HSE06+rVV10": [-5.93, -4.52]}, "about": "This is the lowest form that was found from starts near the plain cut. One whose atoms have hopped to other sites could be lower.", "largest_move_as_the_opening_relaxed_A": 0.09}, "free_atom_moment_muB": {"r²SCAN+rVV10": 1.0, "HSE06+rVV10": 1.0, "rev-vdW-DF2": 1.0, "RPBE": 1.0}, "outcome": "On the way from below the atom meets a trap, out of which it has to climb about 1.6 eV in r²SCAN+rVV10, more than the barrier from that side. In r²SCAN+rVV10 the opening holds the atom 2.2 eV more tightly than the perfect sheet does, so getting away costs more than passing.", "energies": {"barrier_from_above_eV": {"r²SCAN+rVV10": 1.72, "HSE06+rVV10": 1.66, "rev-vdW-DF2": 1.65, "RPBE": 1.46}, "barrier_from_below_eV": {"r²SCAN+rVV10": 0.33, "HSE06+rVV10": 0.36, "rev-vdW-DF2": 0.34, "RPBE": 0.29}, "binding_energy_eV": {"r²SCAN+rVV10": 6.75, "HSE06+rVV10": 6.88, "rev-vdW-DF2": 6.3, "RPBE": 5.41}, "top_over_the_free_atom_eV": {"r²SCAN+rVV10": -5.03, "HSE06+rVV10": -5.22, "rev-vdW-DF2": -4.66, "RPBE": -3.95}, "deepest_minimum_over_the_solid_metal_eV": {"r²SCAN+rVV10": -2.42}, "top_over_the_solid_metal_eV": {"r²SCAN+rVV10": -0.7}, "deepest_minimum_over_an_adatom_on_the_perfect_sheet_eV": {"r²SCAN+rVV10": -2.17, "HSE06+rVV10": -2.13, "rev-vdW-DF2": -2.03, "RPBE": -1.88}, "top_over_an_adatom_on_the_perfect_sheet_eV": {"r²SCAN+rVV10": -0.46, "HSE06+rVV10": -0.47, "rev-vdW-DF2": -0.38, "RPBE": -0.42}}, "agreement": {"barrier_from_above": "The 4 functionals span 0.26 eV (15% of r²SCAN+rVV10's value), and agree on the sign.", "binding_energy": "The 4 functionals span 1.47 eV (22% of r²SCAN+rVV10's value), and agree on the sign.", "top_over_the_free_atom": "The 4 functionals span 1.27 eV (25% of r²SCAN+rVV10's value), and agree on the sign."}, "rates": {"about": "log₁₀ of the passages a second of an atom at the upper landing, by Arrhenius's law with an assumed, and not calculated, attempt frequency of 10¹³ per second. It leaves out getting away on the far side, and the atom's leaving by easier ways.", "at_100_C": {"r²SCAN+rVV10": -10.2, "HSE06+rVV10": -9.4, "rev-vdW-DF2": -9.3, "RPBE": -6.7, "spread_in_decades": 3.5}, "at_400_C": {"r²SCAN+rVV10": 0.1, "HSE06+rVV10": 0.6, "rev-vdW-DF2": 0.6, "RPBE": 2.1, "spread_in_decades": 1.9}}, "landing_from_above": {"height_A": 1.44, "nearest_neighbours_A": {"Pt": [2.63, 2.64, 2.67]}, "guest_hirshfeld_moment_muB": 0.12, "guest_bader_charge_e": 1.78, "largest_move_of_a_sheet_atom_A": 0.32, "cell_moment_muB": {"r²SCAN+rVV10": 1.0, "HSE06+rVV10": 1.0, "rev-vdW-DF2": 1.0, "RPBE": 1.0}, "highest_filled_and_lowest_empty_level_from_the_upper_vacuum_eV": {"r²SCAN+rVV10": [-5.12, -5.02], "HSE06+rVV10": [-5.34, -4.98]}}, "landing_from_below": {"height_A": -1.84, "nearest_neighbours_A": {"Se": [2.61, 2.64, 2.72, 3.15], "Pt": [2.72, 2.97, 3.19]}, "guest_hirshfeld_moment_muB": 0.01, "guest_bader_charge_e": 1.84, "sheet_bonds_opened": ["Pt–Se from 2.52 to 3.85 Å"], "largest_move_of_a_sheet_atom_A": 1.16, "cell_moment_muB": {"r²SCAN+rVV10": 1.0, "HSE06+rVV10": 1.0, "rev-vdW-DF2": 1.0, "RPBE": 1.0}, "highest_filled_and_lowest_empty_level_from_the_upper_vacuum_eV": {"r²SCAN+rVV10": [-4.92, -4.67], "HSE06+rVV10": [-5.16, -4.53]}}, "top_of_the_path": {"height_A": -2.23, "nearest_neighbours_A": {"Se": [2.59, 2.67, 3.06], "Pt": [2.61]}, "guest_hirshfeld_moment_muB": 0.0, "guest_bader_charge_e": 1.85, "sheet_bonds_opened": ["Pt–Se from 2.52 to 3.88 Å"], "largest_move_of_a_sheet_atom_A": 1.15, "cell_moment_muB": {"r²SCAN+rVV10": 1.0, "HSE06+rVV10": 1.0, "rev-vdW-DF2": 1.0, "RPBE": 1.0}, "highest_filled_and_lowest_empty_level_from_the_upper_vacuum_eV": {"r²SCAN+rVV10": [-4.93, -4.68], "HSE06+rVV10": [-5.22, -4.55]}, "energy_of_bending_the_sheet_alone_eV": 2.38}, "lower_minimum_with_an_atom_of_the_sheet_out_of_its_place": {"under_the_deepest_that_counts_eV": 0.14, "height_A": -0.1, "from_the_axis_A": 2.21, "nearest_neighbours_A": {"Pt": [2.71], "Se": [2.81, 2.81, 2.82, 2.87, 2.87]}, "sheet_bonds_opened": ["Pt–Se from 2.47 to 3.77 Å", "Pt–Se from 2.50 to 4.04 Å", "Pt–Se from 2.52 to 5.52 Å", "Pt–Se from 2.47 to 3.77 Å", "Pt–Se from 2.50 to 4.04 Å"], "sheet_bonds_made": ["Pt–Pt from 3.62 to 2.56 Å", "Pt–Pt from 3.62 to 2.56 Å"]}, "path": {"about": "From above to below, in r²SCAN+rVV10, without the finer mesh. Energies count from the landing from above, and the images' include the smearing's entropy.", "steps": [{"minimum_eV": 0.0, "height_A": 1.44, "nearest_neighbours_A": {"Pt": [2.63, 2.64, 2.67]}}, {"hop": "climbed", "top_eV": 1.43, "images_height_A": [1.44, 1.3, 0.99, 0.66, 0.26, 0.27], "images_eV": [0.0, 0.27, 1.19, 1.43, 1.1, 0.88], "images_cell_moment_muB": [1.0, 1.0, 1.0, 1.0, 1.0, 1.0]}, {"minimum_eV": 0.88, "height_A": 0.27, "nearest_neighbours_A": {"Pt": [2.67, 2.76, 2.76], "Se": [2.76, 2.76]}}, {"hop": "climbed", "top_eV": 1.09, "images_height_A": [0.27, 0.04, -0.01, -0.02, -0.17], "images_eV": [0.88, 0.83, 1.09, 0.65, 0.58], "images_cell_moment_muB": [1.0, 1.0, 1.0, 1.0, 1.0], "its_dips_relaxed": [{"minimum_eV": 0.83, "height_A": 0.03, "nearest_neighbours_A": {"Pt": [2.62, 2.94, 2.95], "Se": [2.72, 2.72, 3.04]}}]}, {"minimum_eV": 0.58, "height_A": -0.17, "nearest_neighbours_A": {"Pt": [2.68, 3.4, 3.4], "Se": [2.75, 2.75, 2.83, 3.25, 3.25]}}, {"hop": "climbed", "top_eV": 0.79, "images_height_A": [-0.17, -0.51, -0.75, -1.22, -0.9, -0.49, -0.1], "images_eV": [0.58, 0.67, 0.79, 0.52, 0.21, -0.01, -0.14], "images_cell_moment_muB": [1.0, 1.0, 1.0, 1.0, 1.0, 1.0, 1.0]}, {"minimum_eV": -0.14, "height_A": -0.1, "nearest_neighbours_A": {"Pt": [2.71], "Se": [2.81, 2.81, 2.82, 2.87, 2.87]}}, {"hop": "climbed", "top_eV": 1.71, "images_height_A": [-0.1, -0.58, -1.22, -1.98, -2.41, -2.23, -2.06, -1.84], "images_eV": [-0.14, 0.04, 0.3, 1.16, 1.5, 1.71, 1.49, 1.35], "images_cell_moment_muB": [1.0, 1.0, 1.0, 1.0, 1.0, 1.0, 1.0, 1.0]}, {"minimum_eV": 1.35, "height_A": -1.84, "nearest_neighbours_A": {"Se": [2.61, 2.64, 2.72, 3.15], "Pt": [2.72, 2.97, 3.19]}}], "crosses_this_far_from_the_axis_A": 1.4}, "structures": {"about": "Cartesian positions in Å, from r²SCAN+rVV10, of the guest and of 24 of the sheet's atoms about its way.", "cell": [[14.737, 0.0, 0.0], [-7.368, 12.763, 0.0], [0.0, 0.0, 17.0]], "empty": ["Pt -1.81 1.04 -0.08", "Se -1.84 -1.06 -1.37", "Se -1.80 3.12 1.31", "Se -3.71 2.14 -1.32", "Pt 1.83 -5.30 0.03", "Pt 0.00 -2.09 -0.08", "Se 1.81 -3.12 1.31", "Se 0.00 -4.29 -1.31", "Pt 1.81 1.04 -0.08", "Se 3.61 0.00 1.31", "Se 1.84 -1.06 -1.37", "Se 1.80 3.13 1.31", "Se 0.00 2.12 -1.37", "Pt 3.67 -2.12 -0.02", "Se 3.67 -4.26 -1.32", "Se 3.71 2.14 -1.32", "Se -5.52 -3.19 1.32", "Se -3.61 0.00 1.31", "Se -5.52 -1.05 -1.32", "Pt -1.83 -5.30 0.03", "Se 0.00 -6.37 1.37", "Pt -3.67 -2.12 -0.02", "Se -1.81 -3.12 1.31", "Se -3.67 -4.26 -1.32"], "landing_from_above": ["Y -0.01 -0.01 1.43", "Pt -1.88 1.08 -0.05", "Se -1.83 -1.06 -1.32", "Se -1.83 3.15 1.34", "Se -3.95 2.28 -1.48", "Pt 1.83 -5.34 0.01", "Pt -0.01 -2.20 -0.05", "Se 1.82 -3.16 1.35", "Se 0.00 -4.55 -1.48", "Pt 1.92 1.12 -0.03", "Se 3.66 0.00 1.35", "Se 1.83 -1.04 -1.30", "Se 1.84 3.19 1.34", "Se 0.02 2.11 -1.30", "Pt 3.68 -2.12 0.01", "Se 3.67 -4.25 -1.30", "Se 3.91 2.26 -1.48", "Se -5.53 -3.19 1.33", "Se -3.65 0.01 1.32", "Se -5.53 -1.06 -1.30", "Pt -1.84 -5.33 0.01", "Se 0.00 -6.39 1.34", "Pt -3.69 -2.13 0.01", "Se -1.83 -3.19 1.32", "Se -3.68 -4.25 -1.32"], "landing_from_below": ["Y -1.37 -3.13 -2.08", "Pt -1.84 1.21 0.17", "Se -1.90 -0.64 -1.38", "Se -1.77 3.22 1.55", "Se -3.87 2.31 -1.28", "Pt 1.85 -5.40 -0.09", "Pt 0.01 -1.86 -0.11", "Se 1.68 -3.12 1.10", "Se 0.17 -5.24 -1.95", "Pt 1.83 1.10 0.02", "Se 3.60 -0.03 1.33", "Se 1.86 -0.94 -1.39", "Se 1.83 3.15 1.45", "Se -0.03 2.19 -1.15", "Pt 3.65 -2.12 -0.05", "Se 3.71 -4.29 -1.34", "Se 3.81 2.22 -1.32", "Se -5.44 -3.13 1.26", "Se -3.65 -0.04 1.35", "Se -5.57 -1.00 -1.34", "Pt -1.80 -5.44 -0.26", "Se -0.04 -6.38 1.21", "Pt -3.68 -2.06 -0.15", "Se -1.75 -3.15 1.04", "Se -3.78 -4.28 -1.57"], "top_of_the_path": ["Y -0.63 -2.80 -2.29", "Pt -1.85 1.22 0.20", "Se -1.93 -0.75 -1.17", "Se -1.76 3.26 1.53", "Se -3.87 2.28 -1.28", "Pt 1.87 -5.41 -0.09", "Pt -0.03 -1.94 0.10", "Se 1.74 -3.17 1.19", "Se 0.16 -5.24 -1.93", "Pt 1.78 1.08 -0.07", "Se 3.57 -0.03 1.25", "Se 1.74 -1.06 -1.43", "Se 1.83 3.12 1.34", "Se -0.08 2.19 -1.19", "Pt 3.63 -2.15 -0.10", "Se 3.70 -4.31 -1.37", "Se 3.82 2.23 -1.40", "Se -5.50 -3.17 1.29", "Se -3.68 0.02 1.46", "Se -5.52 -1.02 -1.27", "Pt -1.77 -5.36 -0.17", "Se -0.01 -6.39 1.25", "Pt -3.68 -2.07 0.03", "Se -1.77 -3.18 1.26", "Se -3.56 -4.13 -1.48"]}, "run_times": ["relaxation with r²SCAN+rVV10 in our DFT code (3 atoms): 9 s on 8 vCPUs (AMD EPYC).", "starting structures, relaxed by the learned potential PET-MAD-S 1.6 (47 atoms): 26 s on 4 vCPUs (AMD EPYC).", "r²SCAN+rVV10 relaxations in our DFT code, with searches for lower electronic states, 24 runs (47 to 48 atoms): 102 to 854 s each on 16 vCPUs (AMD EPYC, Intel Xeon).", "a search for resting places and paths, by the learned potential PET-MAD-S 1.6 (48 atoms): 778 s on 8 vCPUs (Intel Xeon).", "r²SCAN+rVV10 climbing elastic band in our DFT code, with a search for lower electronic states at its top, 4 runs (48 atoms): 904 to 2,093 s each on 16 vCPUs (AMD EPYC, Intel Xeon).", "single points in our DFT code, with searches for lower electronic states, by r²SCAN+rVV10, rev-vdW-DF2, RPBE, 5 runs (1 to 48 atoms): 62 to 1,791 s each on 16 vCPUs (AMD EPYC, AMD EPYC 9755, Intel Xeon).", "HSE06+rVV10 single point in our DFT code, started from r²SCAN+rVV10's, with searches for lower electronic states, 3 runs (48 atoms): 790 to 2,985 s each on 16 vCPUs (AMD EPYC, AMD EPYC 9755).", "single points in our DFT code, with searches for lower electronic states, by r²SCAN+rVV10 (47 atoms): 125 s on 16 vCPUs (AMD EPYC).", "HSE06+rVV10 single point in our DFT code, started from r²SCAN+rVV10's, with searches for lower electronic states, 2 runs (1 to 47 atoms): 20 to 42 s each on one H200.", "r²SCAN+rVV10 relaxation of the solid metal in our DFT code (2 atoms): 32 s on 8 vCPUs (AMD EPYC)."]}